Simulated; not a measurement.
{"material": "amorphous Hf₆₇Mg₃₃ oxynitride with 13% N", "nominal_atomic_percent": {"Hf": 26.09, "Mg": 12.85, "N": 7.94, "O": 53.12}, "how_its_cells_were_made": "The learned potential PET-MAD-S 1.6 cooled 6 melts of about 101 atoms (starting temperature 4400 to 4500 K) at 97 to 99 K/ps, with its pressure corrected to DFT's, to 45% of their starting temperature, and then to 300 K in a few ps. VASP, in r²SCAN+rVV10 without spin, then relaxed each glass's atoms and volume at 0 K. Springs kept the hot anions from pairing. So fast a quench leaves more disorder than a real glass has, and the composition may really crystallise or unmix.", "cells": 6, "density": {"method": "The volume that VASP's r²SCAN+rVV10 gave after the learned potential's quench.", "known_error": "It was 4% from the measured density (root mean square) in 45 oxide glasses and dense films.", "g_per_cm3": 8.11}, "thermal_conductivity": {"method": "Calculated by the harmonic theory of Allen and Feldman, in r²SCAN+rVV10 without spin, by our plane-wave PAW DFT code. That relaxed each cell's atoms again at its volume, to 0.003 eV/Å, and found its force constants by perturbation theory, at 500 eV and Γ. They were interpolated to 4×4×4 wavevectors, with the long-ranged forces of the Born charges. A mode's diffusivity sums its couplings to the others by the heat flux, and we gave that sum's delta function a Gaussian's standard deviation of 1.1 to 1.2 meV, which is four spacings of the lower half of the modes. The modes have Bose–Einstein statistics, and the structure is frozen at every temperature. Anharmonicity, the long free paths of sound waves, any electrons' heat and a film's interfaces are left out.", "known_error": "It usually reads low, and it failed its check on films. For about 55 bulk oxide glasses at room temperature, it gave a median 0.8 of the measured value, and 0.65 to 1.1 for eight in ten. About a quarter of those were measured as diffusivities, which we multiplied by our own heat capacities. For 19 oxide and nitride films the median was 0.8 too, but that range was 0.5 to 1.6, and it predicted the changes between one laboratory's films no better than assuming none. In–Zn and In–Ga–Zn oxides read 0.45 to 0.75, and no oxide of Hf or Zr could be checked. Other temperatures are nearly unchecked, and the cold values can be much lower still, as Si₃N₄'s was at 100 K.", "numerical_tests": "In tests on three to fourteen oxide cells each, other k-points, a higher cutoff or HSE06 moved the value at 300 K by under 2%. Twice the atoms moved Al₂O₃'s by 2%, and SiO₂'s by −1 ± 8%. VASP's force constants, with our own sum, agreed within 3% in two cells.", "cautions": ["Some of these results are doubtful; see the notes after them."], "at_300_k_w_per_m_k": 0.821, "its_standard_error_over_the_cells": 0.009, "by_cell_at_300_k_w_per_m_k": {"1": 0.832, "2": 0.846, "3": 0.832, "4": 0.79, "5": 0.835, "6": 0.794}, "thermal_diffusivity_at_300_k_mm2_per_s": 0.319, "by_temperature_w_per_m_k": {"100 K": 0.387, "150 K": 0.547, "200 K": 0.67, "250 K": 0.758, "300 K": 0.821, "400 K": 0.9, "500 K": 0.943, "600 K": 0.969}, "notes_on_the_results": {"cautions": ["In cell 6, the Bragg reflections are near or over our limit for a glass, so there may be some crystalline order."]}}, "minimum_thermal_conductivity": {"method": "Cahill and Pohl's formula, for comparison, with the speeds of sound from Voigt's averages of VASP's r²SCAN+rVV10 elastic constants. For those a learned potential proposed how the ions follow a strain.", "known_error": "For about 75 oxides and nitrides, the value at 300 K was a median 1.0 times the measured one, and 0.7 to 1.6 for eight in ten. Such cells' Young's moduli average about a fifth under the measured ones, so the speeds are probably a tenth low.", "longitudinal_and_transverse_speeds_km_per_s": [5.12, 2.68], "at_300_k_w_per_m_k": 0.98, "at_high_temperature_w_per_m_k": 1.1}, "thermodynamics": {"method": "Our harmonic sums over the same r²SCAN+rVV10 modes of our DFT code, at constant volume.", "known_error": "They weren't checked against measurements. They leave out anharmonicity, expansion, the glass transition and the configurational entropy.", "heat_capacity_j_per_g_k": {"100 K": 0.127, "150 K": 0.194, "200 K": 0.248, "250 K": 0.288, "300 K": 0.318, "400 K": 0.355, "500 K": 0.376, "600 K": 0.388}, "vibrational_entropy_at_300_k_j_per_k_and_mole_of_atoms": 19.5, "zero_point_energy_mev_per_atom": 68.5}, "vibrations": {"method": "Our sums over the same harmonic r²SCAN+rVV10 modes and Allen–Feldman diffusivities of our DFT code, with the cells pooled. A participation ratio is 1 where all atoms share a mode's energy equally.", "known_error": "They weren't checked against measurements. In four cells of various glasses, VASP's wavenumbers agreed within about 5 cm⁻¹ (root mean square). So small a cell describes the lowest band poorly, and overstates a localised mode's participation ratio.", "columns": ["per cent of the modes", "their mean diffusivity in mm²/s", "per cent of the conductivity at 300 K", "their mean participation ratio at Γ", "per cent of the infrared intensity at Γ, by the Born charges of every cell"], "by_wavenumber_per_cm": {"0 to 50": [1.4, 0.957, 5.6, 0.17, 0.2], "50 to 100": [7.6, 0.467, 14.6, 0.21, 0.7], "100 to 150": [9.6, 0.362, 14.0, 0.23, 1.5], "150 to 200": [8.1, 0.298, 9.5, 0.3, 2.8], "200 to 250": [7.2, 0.263, 7.2, 0.34, 5.5], "250 to 300": [7.3, 0.274, 7.1, 0.35, 11.9], "300 to 350": [7.5, 0.288, 7.3, 0.34, 12.2], "350 to 400": [7.6, 0.303, 7.4, 0.35, 13.6], "400 to 450": [7.8, 0.318, 7.4, 0.37, 14.1], "450 to 500": [7.5, 0.285, 5.9, 0.34, 11.6], "500 to 550": [7.3, 0.268, 4.9, 0.31, 9.1], "550 to 600": [6.3, 0.252, 3.6, 0.29, 7.0], "600 to 650": [4.4, 0.227, 2.1, 0.25, 3.8], "650 to 700": [3.3, 0.234, 1.4, 0.22, 1.9], "700 to 750": [3.2, 0.223, 1.2, 0.21, 1.5], "750 to 800": [2.5, 0.155, 0.6, 0.13, 1.4], "800 to 850": [1.0, 0.079, 0.1, 0.06, 0.8], "850 to 900": [0.2, 0.025, 0.0, 0.03, 0.1], "900 to 950": [0.1, 0.046, 0.0, 0.02, 0.3]}}, "dielectric_response": {"method": "Perturbation theory in r²SCAN+rVV10 by our DFT code, on a shifted 2×2×2 mesh, with the ions' part from the harmonic modes at Γ. One soft mode can dominate that part in a cell, so these are medians over every cell.", "known_error": "These weren't themselves checked against measurements. In 356 oxide cells both constants were a median 2% above those of a method in VASP, whose static constant erred by about 25% against measured oxides. That one was 1.6 to 1.8 times too high for five of nine films with much La or Zr, and only 0.4 to 0.6 of the four highest measured constants, those of Nb₂O₅, SrTa₂O₆, LaLuO₃ and a bismuth borate.", "electronic_dielectric_constant": 4.35, "static_dielectric_constant": 19.3, "mean_born_charges_e": {"Hf": 4.82, "Mg": 2.11, "N": -2.99, "O": -2.43}}, "run_times": ["r²SCAN+rVV10 relaxation, perturbation theory with a field and Allen–Feldman sums in our DFT code, 6 runs (100 to 103 atoms): 707 to 824 s each on 16 vCPUs (AMD EPYC)."]}